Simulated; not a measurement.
{"formula": "Rb2ZnTe2", "space_group": "Ibam", "property": "band gap", "method": {"name": "HSE06, without phonons or spin–orbit coupling, but for the values that name the coupling", "program": "our DFT code", "known_error": "In our tests on 150 semiconductors to which it gave 1 to 4 eV, HSE06 missed the measured gap by 0.3 eV on average, and was up to about 1 eV too narrow in ionic ones."}, "notes": ["HSE06's band edges were sought on its k-mesh, at points where the ground state's bands lie at or near their edges, and where its own levels pointed to a narrower gap. So a place that symmetry doesn't fix is usually taken from those bands, and is only rough.", "The change that spin–orbit coupling makes to the gap is from HSE06 made self-consistent with it.", "In our tests on 16 gaps under 4 eV, HSE06 with the coupling was 0.2 eV narrower than measured on average, and it can be 1 eV narrower in an ionic crystal.", "Coordinates of k are in the reciprocal axes of the conventional cell."], "values": {"band_gap_eV": 3.0, "gap_type": "indirect, but nearly direct", "valence_top_at": "near k = (0, 0, 0.17)", "conduction_bottom_at": "Γ", "least_direct_gap_eV": 3.01, "least_direct_gap_at": "Γ", "band_gap_with_spin_orbit_eV": 2.76, "gap_type_with_spin_orbit": "direct, or nearly so", "least_direct_gap_with_spin_orbit_eV": 2.76}, "structure": {"cell": {"a": 7.474, "b": 14.497, "c": 7.005}, "sites": [["Rb", "8j", 0.1803, 0.3576, 0], ["Zn", "4a", 0, 0, 0.25], ["Te", "8j", 0.1871, 0.1034, 0]], "relaxed_in": "r²SCAN+rVV10", "starting_structure": "a calculated one, made by putting other elements into a structure from the Materials Project or the Crystallography Open Database and relaxing it with the learned potential PET-OMat"}, "ground_state": {"method": "r²SCAN+rVV10", "program": "our DFT code", "energy_above_hull_meV_per_atom": 0, "band_gap_eV": 2.53, "band_gap_with_spin_orbit_eV": 2.32, "magnetic_order": "none"}, "repeats": [{"of": "relaxation and ground state", "report": ["VASP relaxed Rb₂ZnTe₂ again in r²SCAN+rVV10, from our DFT code's structure but with its own starting spins, with VASP's own PAW files and energies of the elements. Our DFT code's values are in brackets.", "It has space group Ibam, with a = 7.487 Å (7.474 Å), b = 14.517 Å (14.497 Å), c = 7.017 Å (7.005 Å), and no atom shifted by more than 0.001 Å within the cell.", "Formation energy: −1.037 eV per atom (−1.038).", "Volume: 38.13 Å³ per atom (37.95).", "Gap in HSE06: 2.95 eV (3.00).", "Gap in r²SCAN+rVV10: 2.53 eV (2.53).", "For the gap, VASP ran HSE06 on a coarse k-mesh. Its gap is corrected by the change in our DFT code's from that mesh to the ground state's, which is under 0.01 eV."], "run_times": {"this_calculation": ["The learned potential PET-OMat, finite-difference Hessian to precondition DFT's relaxation, 2 runs (10 atoms): 13 to 18 s each on 4 vCPUs (AMD EPYC).", "Our DFT code, HSE06 single point with band energies (10 atoms, 9 k-points, bands at 2 k-points): 8 s on 16 vCPUs (AMD EPYC)."]}}], "notes_on_the_results": {"notes": ["At their nearest, the two edges' k-points lie 0.15 Å⁻¹ apart."]}, "run_times": {"this_property": ["Our DFT code, HSE06 single point with band energies, 2 runs (10 atoms): 20 s (16 k-points, bands at 3 k-points) and 29 s (32 k-points, bands at 5 k-points) on 16 vCPUs (Intel Xeon).", "Our DFT code, HSE06+SOC single point with band energies (10 atoms, 16 k-points, bands at 3 k-points): 96 s on 32 vCPUs (Intel Xeon).", "Together these used 64 vCPU-minutes."]}}